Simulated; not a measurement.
{"formula": "HfSe2", "space_group": "R-3m", "property": "Seebeck coefficient against doping and temperature", "of": {"carriers": "holes"}, "method": {"name": "Boltzmann equation at a constant relaxation time, on HSE06's bands with spin–orbit coupling, as our own script fitted them to its levels and r²SCAN's", "program": "The DFT code and BoltzTraP2 26.3.1", "known_error": "In our tests on 16 doped crystals with gaps under 1 eV in r²SCAN, it missed 66 measured coefficients by 20 μV/K in the median, and nine in ten by under 70."}, "notes": ["BoltzTraP2 interpolated the bands from 305 k-points that symmetry leaves distinct, and misses further points near the edges by about 1 meV.", "Each mass is that of one parabolic band with as many holes and the same conductivity or Seebeck coefficient. Those are of the holes alone, and count the undoped crystal's own among them.", "The values without an axis are for grains of all orientations side by side.", "While one sign of carrier conducts, the coefficient depends on how the relaxation time changes with energy, and not on its length. The second set of values has scattering in proportion to the density of states, which in doped crystals missed measurements by more, nearly always falling short, and sometimes had the wrong sign.", "Doping only moves the Fermi level in the static crystal's bands, which is crude at 10²¹ per cm³. Phonon drag and polarons are left out, and whether the crystal can be so doped or so heated isn't calculated.", "The remaining notes are on the crystal's structure and ground state.", "With spin–orbit coupling a gap in r²SCAN+rVV10 is usually too narrow, so it needn't be nearer the real one than the gap without."], "caution": "Some of these results are doubtful; see the notes after them.", "structure": {"cell": {"a": 3.754, "c": 19.073}, "sites": [["Hf", "3a", 0, 0, 0], ["Se", "6c", 0, 0, 0.2517]], "relaxed_in": "r²SCAN+rVV10", "starting_structure": "a calculated one from the Alexandria database"}, "values": {"net_doping_per_cm3": [1e+18, 1e+19, 1e+20, 1e+21], "seebeck_coefficient_microvolt_per_K": {"300 K": [394, 207, 84, 26], "600 K": [511, 318, 154, 54], "900 K": [344, 384, 208, 81]}, "seebeck_coefficient_with_scattering_by_density_of_states_microvolt_per_K": {"300 K": [327, 144, 22, 9], "600 K": [425, 231, 72, 19], "900 K": [404, 294, 120, 32]}, "seebeck_coefficient_by_axis_microvolt_per_K": {"a": {"300 K": [393, 206, 81, 25], "600 K": [506, 313, 148, 52], "900 K": [351, 377, 201, 79]}, "c": {"300 K": [411, 229, 146, 31], "600 K": [595, 404, 236, 62], "900 K": [271, 465, 279, 90]}}, "conductivity_over_relaxation_time_1e18_per_ohm_m_s": {"300 K": [0.093, 0.9, 7.1, 42], "600 K": [0.075, 0.74, 6.4, 41], "900 K": [0.094, 0.63, 5.7, 40]}, "conductivity_over_relaxation_time_by_axis_1e18_per_ohm_m_s": {"a": {"300 K": [0.13, 1.3, 10, 52], "600 K": [0.11, 1.0, 8.9, 51], "900 K": [0.13, 0.87, 7.7, 50]}, "c": {"300 K": [0.0097, 0.095, 1.1, 22], "600 K": [0.012, 0.12, 1.4, 21], "900 K": [0.026, 0.15, 1.7, 20]}}, "undoped_seebeck_coefficient_microvolt_per_K": {"600 K": 2, "900 K": -46}, "undoped_seebeck_coefficient_with_scattering_by_density_of_states_microvolt_per_K": {"600 K": 459, "900 K": 260}, "undoped_seebeck_coefficient_by_axis_microvolt_per_K": {"a": {"600 K": 52, "900 K": -25}, "c": {"600 K": -442, "900 K": -210}}, "undoped_conductivity_over_relaxation_time_1e18_per_ohm_m_s": {"600 K": 0.0025, "900 K": 0.069}, "undoped_conductivity_over_relaxation_time_by_axis_1e18_per_ohm_m_s": {"a": {"600 K": 0.0034, "900 K": 0.092}, "c": {"600 K": 0.00077, "900 K": 0.024}}, "undoped_carriers_of_each_sign_per_cm3": {"600 K": 1.8e+16, "900 K": 5.5e+17}, "fermi_level_below_the_valence_band_top_eV": {"300 K": [-0.05, 0.02, 0.13, 0.41], "600 K": [-0.17, -0.05, 0.11, 0.4], "900 K": [-0.31, -0.14, 0.06, 0.39]}, "conductivity_mass_in_electron_masses": {"300 K": [0.3, 0.31, 0.4, 0.67], "600 K": [0.37, 0.38, 0.44, 0.68], "900 K": [0.45, 0.45, 0.49, 0.7]}, "seebeck_mass_in_electron_masses": {"300 K": [0.46, 0.47, 0.64, 0.87], "600 K": [0.57, 0.59, 0.69, 0.91], "900 K": [0.68, 0.68, 0.74, 0.94]}, "highest_power_factor_over_relaxation_time_1e10_W_per_m_K2_s": {"300 K": 5.1, "600 K": 16, "900 K": 29}, "doping_at_that_power_factor_per_cm3": {"300 K": 1e+20, "600 K": 2e+20, "900 K": 3e+20}, "seebeck_coefficient_at_that_power_factor_microvolt_per_K": {"300 K": 74, "600 K": 118, "900 K": 132}, "with_a_coefficient_of_at_least_100_microvolt_per_K": {"highest_power_factor_over_relaxation_time_1e10_W_per_m_K2_s": {"300 K": 4.8}, "doping_at_that_power_factor_per_cm3": {"300 K": 6e+19}, "seebeck_coefficient_at_that_power_factor_microvolt_per_K": {"300 K": 100}}, "gap_of_these_bands_eV": 0.83}, "ground_state": {"method": "r²SCAN+rVV10", "program": "dft", "energy_above_hull_meV_per_atom": 9, "magnetic_order": "none"}, "notes_on_the_results": {"notes": ["The bands are r²SCAN's, corrected by a fit to HSE06's own levels at 60 k-points. Near the edges the fit misses a point that is left out of it by about 1 meV, on average.", "The bands have a gap of 0.83 eV, against a gap of 0.53 eV in r²SCAN with spin–orbit coupling.", "Within 0.3 eV of their top, the valence bands have maxima at Γ (one valley) and at Γ (one valley, 0.14 eV lower).", "The undoped crystal's own electrons and holes change the coefficient by 10 μV/K or more up to 10¹⁸ per cm³ at 900 K, and the second set's often at heavier doping and lower temperature too. Those values hang on the gap, and on giving electrons and holes the same relaxation time.", "The undoped values hang on the gap, and the coefficient above all on the assumption that electrons and holes have the same relaxation time. At 900 K the two sets disagree even in its sign, so the bands alone don't settle it. At 600 K they hold only for a perfect crystal, since a real one's defects can outnumber so few carriers. At 300 K the gap is too wide for the sums to give them.", "The highest power factor is sought among the dopings of 10¹⁷ to 10²¹ per cm³ that give the coefficient the carriers' own sign, and leave the Fermi level within 0.5 eV of the gap. At 300 K its coefficient is under 100 μV/K in size, so the carriers' own conduction of heat would leave a poor thermoelectric.", "The remaining notes are on the crystal's structure and ground state.", "The crystal lies 9 meV per atom above another structure of this formula, one from the Materials Project in space group P-3m1.", "At its size, the gap in r²SCAN+rVV10 is typically 20 to 40% too narrow, by our tests, and can be under half the real one."]}, "run_times": {"this_property": ["r²SCAN single point, 2 runs (3 atoms): 5 s (108 k-points) and 6 s (500 k-points) on 4 vCPUs (AMD EPYC).", "r²SCAN single point with band energies, 2 runs (3 atoms, 256 k-points): 5 s (bands at 8 k-points) and 6 s (bands at 154 k-points) on 4 vCPUs (AMD EPYC).", "r²SCAN+SOC single point with band energies, 2 runs (3 atoms, 256 k-points): 12 s (bands at 12 k-points) and 18 s (bands at 58 k-points) on 4 vCPUs (AMD EPYC).", "r²SCAN+SOC single point with band energies, 2 runs (3 atoms, 256 k-points): 8 s (bands at 139 k-points) and 10 s (bands at 154 k-points) on 16 vCPUs (AMD EPYC).", "Gaussian-process model of a hybrid's correction to the bands, 3 runs: 1 s each on 4 vCPUs (AMD EPYC), summing to 3 s.", "HSE06+SOC single point with band energies, 2 runs (3 atoms, 81 k-points, light settings): 46 s (bands at 28 k-points) and 48 s (bands at 20 k-points) on 16 vCPUs (AMD EPYC).", "BoltzTraP2, band interpolation and Boltzmann transport (3 atoms, 4 bands, 305 irreducible k-points): 6 s on 4 vCPUs (AMD EPYC).", "BoltzTraP2, band interpolation and search for valleys (3 atoms, 4 bands, 305 irreducible k-points): 5 s on 4 vCPUs (AMD EPYC).", "Together these used 34 vCPU-minutes."]}}